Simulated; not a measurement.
{"formula": "Ba3PdAu", "space_group": "Amm2", "property": "electric field gradients and quadrupole couplings", "method": {"name": "r²SCAN", "program": "our DFT code", "known_error": "These runs use's own PAW data, which differ from the ground state's."}, "notes": ["The gradients are for atoms at rest. Vzz is the tensor's principal value of largest size. A coupling is the size of eQVzz/h, for the isotope's tabulated quadrupole moment Q (Stone, IAEA, INDC(NDS)-0833, 2021). A site's number counts its element's sites in the structure's order.", "Spin–orbit coupling is left out, which can move the gradients at and beside Au. In our tests it moved some heavy elements' by next to nothing, and Bi's in Bi₂Se₃ by over half."], "caution": "Some of these results are doubtful; see the notes after them.", "structure": {"cell": {"a": 4.439, "b": 15.736, "c": 11.413}, "sites": [["Ba", "4d", 0, 0.1226, 0], ["Ba", "4d", 0, 0.1244, 0.3503], ["Ba", "4e", 0.5, 0.1457, 0.6804], ["Pd", "4e", 0.5, 0.2486, 0.4282], ["Au", "2a", 0, 0, 0.751], ["Au", "2b", 0.5, 0, 0.1784]], "relaxed_in": "r²SCAN", "starting_structure": "a calculated one from the Alexandria database"}, "values": {"sites": {"Ba1": {"Vzz_1e21_V_per_m2": 3.55, "asymmetry": 0.45, "isotope": "137Ba", "quadrupole_coupling_size_MHz": 20.2, "highest_NQR_line_MHz": 10.5}, "Ba2": {"Vzz_1e21_V_per_m2": 7.7, "asymmetry": 0.26, "isotope": "137Ba", "quadrupole_coupling_size_MHz": 44.0, "highest_NQR_line_MHz": 22.2}, "Ba3": {"Vzz_1e21_V_per_m2": 4.93, "asymmetry": 0.9, "isotope": "137Ba", "quadrupole_coupling_size_MHz": 28.1, "highest_NQR_line_MHz": 15.9}, "Pd": {"Vzz_1e21_V_per_m2": -4.7, "asymmetry": 0.47, "isotope": "105Pd", "quadrupole_coupling_size_MHz": 75.0, "highest_NQR_line_MHz": 21.6}, "Au1": {"Vzz_1e21_V_per_m2": -16.9, "asymmetry": 0.17, "Vzz_axis": "along c", "isotope": "197Au", "quadrupole_coupling_size_MHz": 224, "highest_NQR_line_MHz": 113}, "Au2": {"Vzz_1e21_V_per_m2": 5.26, "asymmetry": 0.42, "Vzz_axis": "along c", "isotope": "197Au", "quadrupole_coupling_size_MHz": 69.6, "highest_NQR_line_MHz": 35.8}}}, "ground_state": {"method": "r²SCAN", "program": "our DFT code", "energy_above_hull_meV_per_atom": 65, "magnetic_order": "none"}, "notes_on_the_results": {"notes": ["By Löwdin's projections in our DFT code, Au1's d orbitals hold 9.72 electrons, and dxy + dx²−y² − (dxz + dyz)/2 − dz² is −0.02, with z along the axis of Vzz; Au2's d orbitals hold 9.75 electrons, and dxy + dx²−y² − (dxz + dyz)/2 − dz² is 0.00, with z along the axis of Vzz. These counts move charge from anions to cations, so they compare only between sites with like neighbours, and to about 0.03 electron. A positive imbalance makes Vzz more positive, but uneven p orbitals, which aren't counted, often outweigh it.", "The gradient at Pd is what is left of large parts that cancel. In our repeats of gradients over 0.3 × 10²¹ V/m² that passed our other checks, our DFT code's and VASP's sizes differed by over a quarter at 3 of 36 sites of Pd.", "The gradient at Au1 and Au2 is less sure than the known error says. Those of linear gold(I) were 11 to 38% too small, and those of square-planar gold(III) up to 1.9 mm/s off, most of all where the measured one is near zero.", "At Ba1, Ba2, Ba3 and Pd, a coarser mesh of k-points may change the gradient by up to a quarter, or by 0.04 × 10²¹ V/m² where it is small.", "Where the asymmetry is near 1, Vzz's sign and axis say little."]}, "run_times": {"this_property": ["Our DFT code, r²SCAN single point with electric field gradients (10 atoms, 1,080 k-points): 1.7 min on 16 vCPUs (Intel Xeon).", "Our DFT code, r²SCAN single point with electric field gradients on a coarser k-mesh as a check (10 atoms, 480 k-points): 4.5 min on 4 vCPUs (Intel Xeon).", "Our DFT code, r²SCAN single point (10 atoms, 275 k-points): 58 s on 16 vCPUs (Intel Xeon).", "Together these used 61 vCPU-minutes."]}}